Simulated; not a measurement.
{"formula": "CsAuTe", "space_group": "Pmma", "property": "electric field gradients and quadrupole couplings", "method": {"name": "r²SCAN+rVV10", "program": "dft", "known_error": "These runs use's own PAW data, which differ from the ground state's."}, "notes": ["The gradients are for atoms at rest. Vzz is the tensor's principal value of largest size. A coupling is the size of eQVzz/h, for the isotope's tabulated quadrupole moment Q (Stone, IAEA, INDC(NDS)-0833, 2021).", "Spin–orbit coupling is left out, which can move the gradients at and beside Au and Te. In our tests it moved some heavy elements' by next to nothing, and Bi's in Bi₂Se₃ by over half.", "The remaining notes are on the crystal's structure and ground state.", "The gap in r²SCAN+rVV10 is typically 20 to 30% too narrow, by our tests.", "With spin–orbit coupling a gap in r²SCAN+rVV10 is usually too narrow, so it needn't be nearer the real one than the gap without."], "caution": "Some of these results are doubtful; see the notes after them.", "structure": {"cell": {"a": 6.051, "b": 5.32, "c": 7.247}, "sites": [["Cs", "2e", 0.25, 0, 0.2882], ["Au", "2b", 0, 0.5, 0], ["Te", "2f", 0.25, 0.5, 0.7054]], "relaxed_in": "r²SCAN+rVV10", "starting_structure": "a measured one from the Crystallography Open Database"}, "values": {"sites": {"Cs": {"Vzz_1e21_V_per_m2": 5.09, "asymmetry": 0.97, "isotope": "133Cs", "quadrupole_coupling_size_MHz": 0.422, "highest_NQR_line_MHz": 0.081}, "Au": {"Vzz_1e21_V_per_m2": -44.7, "asymmetry": 0.31, "Vzz_axis": "towards a neighbouring Te", "isotope": "197Au", "quadrupole_coupling_size_MHz": 591, "highest_NQR_line_MHz": 300}, "Te": {"Vzz_1e21_V_per_m2": -35.3, "asymmetry": 0.48}}}, "ground_state": {"method": "r²SCAN+rVV10", "program": "dft", "energy_above_hull_meV_per_atom": 0, "magnetic_order": "none"}, "notes_on_the_results": {"notes": ["By Löwdin's projections in the DFT code, Au's d orbitals hold 9.73 electrons, and dxy + dx²−y² − (dxz + dyz)/2 − dz² is +0.14, with z along the axis of Vzz. These counts move charge from anions to cations, so they compare only between sites with like neighbours, and to about 0.03 electron. A positive imbalance makes Vzz more positive, but uneven p orbitals, which aren't counted, often outweigh it.", "The gradient at Au is less sure than the known error says. Those of linear gold(I) were 11 to 38% too small, and those of square-planar gold(III) up to 1.9 mm/s off, most of all where the measured one is near zero.", "Where the asymmetry is near 1, Vzz's sign and axis say little.", "The remaining notes are on the crystal's structure and ground state.", "Learned potentials relaxed some other structures of this formula and put them higher, and DFT didn't calculate them, so one may still be lower."]}, "run_times": {"this_property": ["r²SCAN+rVV10 single point with electric field gradients (6 atoms, 180 k-points): 17 s on 4 vCPUs (Intel Xeon).", "r²SCAN+rVV10 single point (6 atoms, 180 k-points): 18 s on 4 vCPUs (AMD EPYC).", "Together these used 2.3 vCPU-minutes."]}}